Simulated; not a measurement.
{"formula": "Ba2NiMoO6", "space_group": "Fm-3m", "property": "vacancy", "of": {"defect": "Ba vacancy", "charge": 0}, "method": {"name": "r²SCAN+U (U = 2.4 eV on Ni and 2.7 eV on Mo) supercell, relaxed in a fixed cell", "program": "dft", "known_error": ""}, "notes": ["It is in an antiferromagnetic supercell of 80 atoms that repeats every 11.4 Å.", "In the compound the chemical potential of Ba is at most its element's, and wherever it is lower, the vacancy costs less by as much.", "Only the neutral defect was calculated, though in a crystal with a gap a charged one may cost less.", "The remaining notes are on the crystal's structure and ground state.", "In our tests on oxides of divalent Mn or Ni, the gap in r²SCAN with a U was mostly too narrow, by up to 1.8 eV.", "r²SCAN+U can choose the wrong magnetic order, or give one to a crystal that really has none."], "caution": "Some of these results are doubtful; see the notes after them.", "structure": {"cell": {"a": 8.068}, "sites": [["Ba", "8c", 0.25, 0.25, 0.25], ["Ni", "4a", 0, 0, 0], ["Mo", "4b", 0.5, 0.5, 0.5], ["O", "24e", 0.2613, 0, 0]], "relaxed_in": "r²SCAN+U (U = 2.4 eV on Ni and 2.7 eV on Mo)", "starting_structure": "a measured one from the Crystallography Open Database"}, "values": {"formation_energy_with_its_atom_put_in_its_element_eV": 9.94, "element_as": "bcc Ba (space group Im-3m)", "change_of_net_moment_muB": 2.0}, "ground_state": {"method": "r²SCAN+U", "program": "dft", "energy_above_hull_meV_per_atom": 0, "magnetic_order": "antiferromagnetic"}, "notes_on_the_results": {"notes": ["Relaxing moves the nearest atoms: 12 O by 0.04 Å outwards.", "The crystal's gap in r²SCAN+U is 2.76 eV, and the vacancy leaves 2.0 empty states about 0.1 eV above the valence band. Its filled levels lie up to about 0.1 eV above the valence band.", "If Ba's charge in the crystal is +2, as was assumed, its vacancy leaves two holes. A U can hold them on single atoms, so relaxations were started with them on chosen atoms, and with none chosen. In the lowest, no single atom with a U takes up much of them. Every start ended in that state. No start put a lone hole on a single anion. Other placements may be lower.", "A learned potential (PET-OMat) gave DFT its first guess, and found no other low minimum by pushing the atoms around this vacancy. Two further starting structures for DFT had a new bond between two of the vacancy's anions. Those gave no clearly lower form. Also relaxed: the same site from a starting structure with bonded anions, 0.12 eV higher (its largest move is O's 1.50 Å and its shortest new contact is O–O at 1.47 Å); the same site from a starting structure with bonded anions, 0.45 eV higher (its largest move is O's 1.38 Å, its shortest new contact is O–O at 1.49 Å and its highest filled level lies about 0.8 eV above the valence band)."]}, "run_times": {"this_property": ["The learned potential PET-OMat, relaxations of a supercell with a vacancy (79 atoms, 1 defect position): 48 s on 16 vCPUs (Intel Xeon).", "r²SCAN+U relaxation in a fixed cell, 10 runs (2×2×2 k-mesh, spin-polarised): from 53 s (79 atoms, 6 steps) to 4.4 min (79 atoms, 9 steps) on 16 vCPUs (AMD EPYC), summing to 24 min.", "r²SCAN+U single point, 2 runs (20 atoms, spin-polarised): 15 s (32 k-points) and 17 s (64 k-points) on 4 vCPUs (AMD EPYC).", "r²SCAN+U single point, 2 runs (79 atoms, 16 k-points, spin-polarised): 81 s to 1.8 min each on 16 vCPUs (AMD EPYC).", "Together these used 7.4 vCPU-hours.", "Its runs, timed or not, include those on the perfect crystal, but not any shared ones behind its element's energy."]}}